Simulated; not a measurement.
{"formula": "HfZrFeGe2", "space_group": "C2/m", "property": "magnetic moments under pressure", "method": {"name": "r²SCAN, from cells of slightly less and more volume with the shape and atoms relaxed, at 0 K", "program": "dft", "known_error": "In our tests of r²SCAN on three strongly magnetic metals, the net moment's fall with pressure was within 12% of the measured one in two of them, but three times too small in YFe₂, and in 29 crystals whose d ln m/d ln V was 1 or more, another meta-GGA found no magnetic order in half, and typically differed by a factor of two in the rest."}, "notes": ["The values leave out spin–orbit coupling.", "The remaining notes are on the crystal's structure and ground state.", "r²SCAN puts the magnetic metals Cr, Fe and Co too low in energy beside many of their compounds, so one that has been made can seem unstable, most of all where that element is among its competing phases.", "A non-collinear magnetic order, of which none was calculated, may be lower.", "r²SCAN can give a metal moments that are too large, or that the real one lacks, and can choose the wrong order."], "caution": "The crystal's structure or ground state is in some doubt; see the notes after the results.", "values": {"log_moment_slope_with_log_volume": 1.52, "hydrostatic_bulk_modulus_GPa": 140}, "structure": {"cell": {"a": 10.06, "b": 3.95, "c": 9.691, "beta": 118.1}, "sites": [["Hf", "4i", 0.0064, 0, 0.33], ["Zr", "4i", 0.1873, 0, 0.1007], ["Fe", "4i", 0.2848, 0, 0.6332], ["Ge", "4i", 0.3544, 0, 0.424], ["Ge", "4i", 0.4798, 0, 0.1225]], "relaxed_in": "r²SCAN", "starting_structure": "a calculated one from the Open Quantum Materials Database"}, "ground_state": {"method": "r²SCAN", "program": "dft", "energy_above_hull_meV_per_atom": 49, "magnetic_order": "antiferromagnetic"}, "notes_on_the_results": {"notes": ["With 2% less and more volume (steps of 0.02 in ln V), and the shape and atoms relaxed, in the same magnetic order, the pressure changes by +2.93 and −2.69 GPa, which is a bulk modulus of 140 GPa. Each 1% of volume changes a by 0.36%, b by 0.30% and c by 0.37%, and the angles too.", "The integral of the spin density's size, which is 0.55 μB per atom, changes by −3.14% when squeezed and by +2.95% when stretched, so d ln m/d ln V is 1.52.", "The remaining notes are on the crystal's structure and ground state.", "Against the structure on which the magnetic orders were first compared, the lowest one's relaxation strains the crystal by up to 2.9% and shifts atoms by up to 0.09 Å."]}, "run_times": {"this_property": ["r²SCAN relaxation in a fixed cell, 11 runs (20 atoms, 300 k-points, spin-polarised): from 2.8 min (3 steps) to 6.2 min (5 steps) on 16 vCPUs, summing to 48 min."]}}